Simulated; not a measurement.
{"formula": "LiLa5Te8", "space_group": "I-4", "property": "relaxed structure and formation energy", "method": {"name": "r²SCAN+rVV10", "program": "dft"}, "notes": ["A learned potential took the relaxation's first steps, and DFT finished it. No distortion of lower symmetry was looked for, except any that an order of spins or orbitals brings, so the crystal may be unstable against one.", "The values with spin–orbit coupling rest on a further run, with no atom moved. All the others leave it out.", "The hull is built from a list of measured and predicted phases of these elements, in the same method. Most of those were relaxed by a learned potential and then loosely by DFT, which in a few left the potential's cell as it was.", "A label such as La1 counts that element's sites, in the structure's order.", "The formation energy is relative to bcc Li, double hcp La and trigonal Te.", "Our list of phases has no other structure of this formula, so none was compared.", "The gap in r²SCAN+rVV10 is typically 20 to 30% too narrow, by our tests.", "With spin–orbit coupling a gap in r²SCAN+rVV10 is usually too narrow, so it needn't be nearer the real one than the gap without."], "values": {"formation_energy_eV_per_atom": -1.801, "energy_above_hull_meV_per_atom": 8, "cohesive_energy_eV_per_atom": 4.86, "band_gap_eV": 1.37, "gap_is_direct": true, "least_direct_gap_eV": 1.37, "density_g_per_cm3": 6.39, "volume_Å3_per_atom": 31.95, "magnetic_order": "none", "formation_energy_with_spin_orbit_eV_per_atom": -1.795, "band_gap_with_spin_orbit_eV": 1.11, "least_direct_gap_with_spin_orbit_eV": 1.11, "dimensions_of_bonding": 3, "is_polar": false, "nearest_neighbours_Å": {"Li–Te": 3.14, "La–Te": 3.21}, "neighbours": {"Li": "8 Te (4 at 3.14 and 4 at 3.55 Å)", "La1": "8 Te (4 at 3.22 and 4 at 3.44 Å)", "La2": "8 Te at 3.21 to 3.50 Å", "Te1": "1 Li at 3.14 Å and 5 La at 3.21 to 3.50 Å", "Te2": "5 La at 3.22 to 3.42 Å and 1 Li at 3.55 Å"}, "lowest_mixture_of_other_formulas": [{"formula": "La2Te3", "space_group": "Pnma", "share_of_atoms": 0.893, "formation_energy_eV_per_atom": -1.885, "structure_is_by_analogy": true}, {"formula": "Li2Te", "space_group": "Fm-3m", "share_of_atoms": 0.107, "formation_energy_eV_per_atom": -1.178, "structure_is_from": "the Materials Project"}], "energy_above_that_mixture_meV_per_atom": 8}, "structure": {"cell": {"a": 9.577, "c": 9.754}, "sites": [["Li", "2a", 0, 0, 0], ["La", "2c", 0, 0.5, 0.25], ["La", "8g", 0.126, 0.2531, 0.6294], ["Te", "8g", 0.0718, 0.3167, 0.9554], ["Te", "8g", 0.0766, 0.1782, 0.3101]], "relaxed_in": "r²SCAN+rVV10", "before_relaxation": {"source": "a calculated one from the Alexandria database", "space_group": "I-4", "cell": {"a": 9.602, "c": 9.777}, "sites": [["Li", "2a", 0, 0, 0], ["La", "2c", 0, 0.5, 0.25], ["La", "8g", 0.1258, 0.2532, 0.6291], ["Te", "8g", 0.0727, 0.3179, 0.9562], ["Te", "8g", 0.0773, 0.1774, 0.3091]]}}, "notes_on_the_results": {"notes": ["Through its 8 Te, Li shares faces with 8 La, edges with 4 La, and corners with 8 La. Through its 8 Te, La1 shares faces with 8 La, edges with 4 Li, and corners with 8 La. Through its 8 Te, La2 shares faces with 2 Li and 6 La, edges with 4 La, and corners with 2 Li and 6 La.", "The relaxed crystal is itself among the listed phases, one from Alexandria.", "No moments survive from a start with parallel spins.", "The band gap is direct, at Γ."], "on_the_method": {"known_error": "On compounds with a large volume per atom in our tests, it missed measured formation enthalpies by 0.06 eV per atom and volumes by 1.7% on average. Its competing phases and elements may have used any of our builds. Put on one zero, their energies agreed within 0.13 meV per atom in nine of ten, but about one magnetic run in fifty ended in another state."}}, "run_times": {"relaxation_and_ground_state": ["The learned potential PET-MAD, first guess at the structure, which DFT may not use (14 atoms): 15 s on 4 vCPUs (AMD EPYC).", "r²SCAN+rVV10 single point, 2 runs (14 atoms): 10 s (16 k-points) and 30 s (3×3×3 k-mesh, spin-polarised) on 4 vCPUs (Intel Xeon).", "r²SCAN+rVV10 relaxation, 2 runs (14 atoms): 11 s (3×3×3 k-mesh, 6 steps) and 14 s (96 k-points, 2 steps) on 16 vCPUs (Intel Xeon).", "r²SCAN+rVV10 single point with band energies (14 atoms, 3×3×3 k-mesh, bands at 34 k-points): 26 s on 16 vCPUs (Intel Xeon).", "r²SCAN+rVV10 single point with band energies (14 atoms, 3×3×3 k-mesh, bands at 6 k-points): 22 s on 4 vCPUs (Intel Xeon).", "r²SCAN+rVV10+SOC single point with band energies, 2 runs (14 atoms, 16 k-points): 22 s (bands at 8 k-points) and 40 s (with a search for the band edges over many further k-points) on 16 vCPUs (Intel Xeon).", "Together these used 35 vCPU-minutes."]}}